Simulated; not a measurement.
{"formula": "RbScHBP2O9", "space_group": "P-1", "property": "electric field gradients and quadrupole couplings", "method": {"name": "r²SCAN", "program": "dft", "known_error": "In our tests on 74 crystals, 83 quadrupole couplings of various elements lay typically 10% from the measured ones, and within 25% four times in five, though small ones can be far off."}, "notes": ["The gradients are for atoms at rest. Vzz is the tensor's principal value of largest size. A coupling is the size of eQVzz/h, for the isotope's tabulated quadrupole moment Q (Stone, IAEA, INDC(NDS)-0833, 2021). A site's number counts its element's sites in the structure's order.", "Our tests had no ²H. Where water or a CH₃, NH₃ or NH₄ group turns, a measured coupling is an average, and can be far smaller.", "The remaining notes are on the crystal's structure and ground state.", "The gap in r²SCAN is typically 20 to 30% too narrow, by our tests."], "caution": "Some of these results are doubtful; see the notes after them.", "structure": {"cell": {"a": 5.34, "b": 8.437, "c": 8.39, "alpha": 87.62, "beta": 80.13, "gamma": 86.71}, "sites": [["Rb", "2i", 0.2231, 0.324, 0.1215], ["Sc", "2i", 0.2178, 0.8072, 0.2005], ["H", "2i", 0.0928, 0.8713, 0.5213], ["B", "2i", 0.3862, 0.7248, 0.5633], ["P", "2i", 0.2883, 0.9403, 0.8049], ["P", "2i", 0.3103, 0.4187, 0.6969], ["O", "2i", 0.042, 0.9987, 0.7445], ["O", "2i", 0.0664, 0.3556, 0.7912], ["O", "2i", 0.2151, 0.799, 0.4589], ["O", "2i", 0.2241, 0.8289, 0.954], ["O", "2i", 0.2486, 0.5982, 0.6649], ["O", "2i", 0.3777, 0.338, 0.531], ["O", "2i", 0.4488, 0.0733, 0.8381], ["O", "2i", 0.458, 0.8415, 0.6686], ["O", "2i", 0.468, 0.6029, 0.2101]], "relaxed_in": "r²SCAN", "starting_structure": "a measured one from the Crystallography Open Database"}, "values": {"sites": {"Rb": {"Vzz_1e21_V_per_m2": 2.56, "asymmetry": 0.6, "isotope": "87Rb", "quadrupole_coupling_size_MHz": 8.28, "highest_NQR_line_MHz": 4.38}, "Sc": {"Vzz_1e21_V_per_m2": 1.56, "asymmetry": 0.47, "isotope": "45Sc", "quadrupole_coupling_size_MHz": 8.27, "highest_NQR_line_MHz": 1.73}, "H": {"Vzz_1e21_V_per_m2": 4.1, "asymmetry": 0.11, "isotope": "2H", "quadrupole_coupling_size_MHz": 0.283, "highest_NQR_line_MHz": 0.22}, "B": {"Vzz_1e21_V_per_m2": 0.32, "asymmetry": 0.2, "Vzz_axis": "at 47° to its shortest bond (to O)", "isotope": "11B", "quadrupole_coupling_size_MHz": 0.309, "highest_NQR_line_MHz": 0.156}, "P1": {"Vzz_1e21_V_per_m2": 2.63, "asymmetry": 0.39}, "P2": {"Vzz_1e21_V_per_m2": -2.56, "asymmetry": 0.97}, "O1": {"Vzz_1e21_V_per_m2": 8.59, "asymmetry": 0.27, "isotope": "17O", "quadrupole_coupling_size_MHz": 5.32, "highest_NQR_line_MHz": 1.57}, "O2": {"Vzz_1e21_V_per_m2": 9.02, "asymmetry": 0.21, "isotope": "17O", "quadrupole_coupling_size_MHz": 5.58, "highest_NQR_line_MHz": 1.66}, "O3": {"Vzz_1e21_V_per_m2": -12.9, "asymmetry": 0.92, "isotope": "17O", "quadrupole_coupling_size_MHz": 8.01, "highest_NQR_line_MHz": 2.14}, "O4": {"Vzz_1e21_V_per_m2": 8.87, "asymmetry": 0.14, "isotope": "17O", "quadrupole_coupling_size_MHz": 5.49, "highest_NQR_line_MHz": 1.64}, "O5": {"Vzz_1e21_V_per_m2": 12.2, "asymmetry": 0.37, "isotope": "17O", "quadrupole_coupling_size_MHz": 7.53, "highest_NQR_line_MHz": 2.2}, "O6": {"Vzz_1e21_V_per_m2": 12.2, "asymmetry": 0.35, "isotope": "17O", "quadrupole_coupling_size_MHz": 7.57, "highest_NQR_line_MHz": 2.22}, "O7": {"Vzz_1e21_V_per_m2": 8.98, "asymmetry": 0.16, "isotope": "17O", "quadrupole_coupling_size_MHz": 5.56, "highest_NQR_line_MHz": 1.66}, "O8": {"Vzz_1e21_V_per_m2": 11.8, "asymmetry": 0.5, "isotope": "17O", "quadrupole_coupling_size_MHz": 7.28, "highest_NQR_line_MHz": 2.09}, "O9": {"Vzz_1e21_V_per_m2": 8.57, "asymmetry": 0.22, "isotope": "17O", "quadrupole_coupling_size_MHz": 5.3, "highest_NQR_line_MHz": 1.58}}}, "ground_state": {"method": "r²SCAN", "program": "dft", "energy_above_hull_meV_per_atom": 0, "magnetic_order": "none"}, "notes_on_the_results": {"notes": ["By Löwdin's projections, B's p orbital along the axis of Vzz holds 0.57 electrons, and the two across it 0.58 each on average. These counts move charge from anions to cations, so they compare only between sites with like neighbours, and to about 0.03 electron. In our tests an imbalance of under 0.2 electron followed the gradient poorly.", "Where the asymmetry is near 1, Vzz's sign and axis say little."]}, "run_times": {"this_property": ["r²SCAN single point with electric field gradients (30 atoms, 112 k-points): 17 s on 16 vCPUs (AMD EPYC).", "r²SCAN single point (30 atoms, 112 k-points): 22 s on 16 vCPUs (AMD EPYC).", "Together these used 10 vCPU-minutes."]}}